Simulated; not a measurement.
{"formula": "Li4BaCu3F12", "space_group": "Im-3", "property": "band gap", "method": {"name": "HSE06, without phonons or spin–orbit coupling", "program": "dft", "known_error": "In our tests on 44 magnetic insulators of 3d metals, HSE06 missed the measured gap, mostly an edge of absorption, by 0.7 eV on average, and was usually too wide."}, "notes": ["The least direct gap is taken within one spin.", "HSE06's band edges were sought on its k-mesh, at points where the ground state's bands lie at or near their edges, and where its own levels pointed to a narrower gap. So a place that symmetry doesn't fix is usually taken from those bands, and is only rough.", "Excitations within a partly filled d shell can absorb light far below this gap.", "Coordinates of k are in the reciprocal axes of the conventional cell.", "The remaining notes are on the crystal's structure and ground state.", "r²SCAN can choose the wrong magnetic order, or give one to a crystal that really has none."], "caution": "The crystal's structure or ground state is in some doubt; see the notes after the results.", "structure": {"cell": {"a": 7.532}, "sites": [["Li", "8c", 0.25, 0.25, 0.25], ["Ba", "2a", 0, 0, 0], ["Cu", "6b", 0, 0.5, 0.5], ["F", "24g", 0, 0.1745, 0.317]], "relaxed_in": "r²SCAN", "starting_structure": "a calculated one from the Alexandria database"}, "values": {"band_gap_eV": 5.56, "gap_type": "between opposite spins", "valence_top_at": "N", "conduction_bottom_at": "H", "least_direct_gap_eV": 5.72, "least_direct_gap_at": "near k = (0.33, 0, 0)", "sizes_of_the_largest_moments_within_atomic_spheres_μB": {"Cu": 0.81}}, "ground_state": {"method": "r²SCAN", "program": "dft", "energy_above_hull_meV_per_atom": 0, "band_gap_eV": 2.36, "magnetic_order": "ferromagnetic", "kind_of_order_is_decided_in_this_method": false}, "notes_on_the_results": {"notes": ["The valence top is in the majority spin, and the conduction bottom in the other.", "The remaining notes are on the crystal's structure and ground state.", "The magnetic order is undecided, since the lowest states are too close to rank with confidence."]}, "run_times": {"this_property": ["HSE06 single point with band energies (20 atoms, 32 k-points, bands at 2 k-points, spin-polarised): 32 s on 16 vCPUs (Intel Xeon)."]}}